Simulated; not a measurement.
{"formula": "SrO", "space_group": "Fm-3m", "property": "relaxed structure and ground state", "method": {"name": "B3LYP", "program": "dft", "in_general": "The crystal is relaxed with density functional theory in a plane-wave PAW code, using B3LYP, a hybrid functional that was fitted to molecules, with a fifth of exact exchange, with spin. DFT starts from a learned potential's guess (PET-MAD or PET-OMat) where that lies near the starting structure, and from the starting structure too where the guess goes far. A few collinear magnetic orders are tried wherever a moment survives, and the relaxation keeps the starting symmetry unless such an order lowers it. All this is at 0 K, for perfectly ordered crystals, without zero-point energy, spin–orbit coupling, a Hubbard U or long-range dispersion forces. Here r²SCAN relaxes each crystal first and searches its magnetic orders. B3LYP then relaxes it again on a coarser k-mesh, and its energy is corrected to the usual mesh by the change that r²SCAN shows between the two. In HSE06, where we tested it, that leaves an error of about 2 meV per atom in an insulator, and up to 20 in a metal. Where both functionals give a crystal no moments and a gap of over 0.15 eV, and r²SCAN shows that the coarser mesh displaces its structure, that is corrected in the same way."}, "values": {"volume_Å3_per_atom": 17.6, "density_g_per_cm3": 4.89, "formation_energy_eV_per_atom": -2.988, "band_gap_eV": 5.22, "least_direct_gap_eV": 5.33, "magnetic_order": "none"}, "structure": {"cell": {"a": 5.203}, "sites": [["Sr", "4a", 0, 0, 0], ["O", "4b", 0.5, 0.5, 0.5]], "relaxed_in": "B3LYP", "starting_structure": "a measured one from the Crystallography Open Database", "before_relaxation": {"space_group": "Fm-3m", "cell": {"a": 5.143}, "sites": [["Sr", "4a", 0, 0, 0], ["O", "4b", 0.5, 0.5, 0.5]]}}, "measured": ["Measured at 298 K: a = 5.161 Å (Verbraeken et al., Journal of Materials Chemistry, 2009; COD 7200689). The relaxed volume is 2.5% larger.", "The calculation began from the structure of COD 7102430 (Hayward, Chemical Communications, 2004, doi:10.1039/b312792c)."], "notes_on_the_results": {"notes": ["Relaxed SrO: space group Fm-3m, 2 atoms in the primitive cell, 17.60 Å³ per atom, 4.89 g/cm³", "Neighbours: Sr has 6 O at 2.60 Å [SrO₆ octahedron]. O has 6 Sr at 2.60 Å. The shortest Sr–Sr distance is 3.68 Å.", "Formation energy: −2.988 eV per atom, from fcc Sr (space group Fm-3m) and O₂ molecules.", "Magnetism: no moments.", "r²SCAN had relaxed the crystal to 17.17 Å³ per atom.", "Band gap (B3LYP): 5.22 eV, indirect, from Γ to X. The least direct gap is 5.33 eV, at X. On this structure r²SCAN's gap is 3.81 eV, and its least direct gap is 3.90 eV."]}, "run_times": {"this_calculation": ["r²SCAN single point, 4 runs (2 atoms): from 1 s (10×10×10 k-mesh) to 2 s (7×7×7 k-mesh, spin-polarised) on 4 vCPUs (Intel Xeon), summing to 5 s.", "r²SCAN relaxation (2 atoms, 7×7×7 k-mesh, 4 steps): 2 s on 4 vCPUs (Intel Xeon).", "B3LYP relaxation (2 atoms, 5×5×5 k-mesh, 4 steps): 5 s on 16 vCPUs (Intel Xeon).", "r²SCAN single point with band energies, 3 runs (2 atoms, 6×6×6 k-mesh): from 1 s (bands at 68 k-points) to 1 s (bands at 6 k-points) on 4 vCPUs (Intel Xeon), summing to 3 s.", "B3LYP single point with band energies (2 atoms, 5×5×5 k-mesh, bands at 2 k-points): 2 s on 16 vCPUs (Intel Xeon).", "Together these used 2.5 vCPU-minutes."]}}